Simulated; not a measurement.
{"material": "amorphous Al₀.₆Be₀.₄O₁.₃ on GaN", "family": "amorphous insulators on GaN and silicon carbide", "design": {"channel": "GaN", "host": "Al", "guest": "Be", "share": 0.4, "nitrogen": 0}, "what": "one periodic stack of amorphous Al₀.₆Be₀.₄O₁.₃ and GaN(0001), with two interfaces", "formula": "Al36Be24Ga120H18N120O87", "method": "Quenched from the melt with the learned potential PET-MAD, and partly relaxed in r²SCAN with the channel's inner planes held. The barriers use this stack's line-up, HSE06 edges for the channel, and dielectric-dependent PBE0 edges for the vibrating glass. The channel is two mirrored halves, whose backs are capped with hydrogen and face each other across a gap.", "check_against_measurements": {"summary": "Barriers for holes were compared with 18 photoemission values from three groups, mostly of simple oxides on GaN. A change of insulator within one group's values was 0.63 eV off, against 1.03 eV for predicting no change, but among the metal oxides alone it was hardly better than predicting no change. Barriers for electrons failed the same check (1.6 eV off, no better than no change), and oxynitrides, the interface's own dipole and the other properties are unchecked.", "properties": {"barrier for holes": {"bar": "missed, with an error in a change of 0.63 eV, where 0.5 was allowed and predicting no change gives 1.03", "least_change_taken_as_resolved": "0.65 eV"}}, "failed": {"barrier for electrons": "an error in a change of 1.63 eV, against a bar of 0.50 and 1.60 for predicting no change"}}, "known_limit": "Against 12 measured cases on GaN and SiC, ten of this method's conduction edges were within about 0.8 eV, as often high as low. MgO's was about 3 eV too low, and that of an oxide of Al and Ti 1.5 eV too high. So a change in the barrier for electrons between insulators was no better than predicting none.", "caveats": ["By our own rule, a cell is partly crystallised if its cations' strongest Bragg peak is over half a perfect crystal's. Glassy ones have 0.15 to 0.4 of it, and some lie between.", "The hybrid's gaps of these glasses can miss those of real films by about 2 eV either way. Silica's is 9.9 eV against a measured 8.9 (Afanas'ev and Stesmans, 2000), and MgO's barriers on GaN are 2.3 eV for holes and 0.1 for electrons, against a measured 1.2 and 2.8 (Supardan and colleagues, 2019)."], "against_photoemission": "This very pair wasn't compared. In the check's Al₂O₃ on GaN, the insulator's conduction edge over the channel's valence edge is 0.13 eV above the median of 3 series of measurements (whose values span 0.8 eV), and the barrier for holes is within 0.1 eV of the median of 2 series of measurements (whose values span 0.8 eV). In the check's Al₀.₆₄Ti₀.₃₆O₁.₆₈ on GaN, the insulator's conduction edge over the channel's valence edge is 1.55 eV above one group's measured value, and the barrier for holes is 0.66 eV above one group's measured value. This design may miss by another amount.", "quench_ps": 13.8, "partly_crystallised": false, "strongest_bragg_peak_of_the_cations": 0.149, "barriers_ev": {"electrons": 3.143, "holes": 1.358}, "r2scan_gap_at_one_k_point_ev": 0.993, "largest_force_left_ev_angstrom": 0.368, "structure_from_learned_potential": {"lattice_angstrom": [[9.567, 5.524, 0.0], [-9.567, 5.524, 0.0], [0.0, 0.0, 45.377]], "sites_fractional": [["Ga", 0.0064, 0.4956, 0.619], ["Ga", 0.1687, 0.834, 0.6183], ["Ga", 0.9968, 0.0012, 0.6182], ["Ga", 0.1639, 0.3273, 0.6194], ["Ga", 0.3332, 0.6617, 0.6205], ["Ga", 0.326, 0.1627, 0.6184], ["Ga", 0.5034, 0.4986, 0.6187], ["Ga", 0.6657, 0.8315, 0.6156], ["Ga", 0.4923, 0.9969, 0.6175], ["Ga", 0.6631, 0.3259, 0.6196], ["Ga", 0.834, 0.6595, 0.6198], ["Ga", 0.8236, 0.1617, 0.6194], ["N", 0.1709, 0.6672, 0.6044], ["N", 0.3275, 0.9989, 0.6029], ["N", 0.1625, 0.1644, 0.6033], ["N", 0.3337, 0.4961, 0.6053], ["N", 0.4957, 0.8295, 0.6048], ["N", 0.4976, 0.3297, 0.6055], ["N", 0.6703, 0.6644, 0.604], ["N", 0.8303, 0.9991, 0.6034], ["N", 0.6608, 0.1633, 0.6037], ["N", 0.8339, 0.4927, 0.6053], ["N", 0.9971, 0.8309, 0.606], ["N", 0.9959, 0.3258, 0.6052], ["Ga", 0.1678, 0.667, 0.5614], ["Ga", 0.3323, 0.9999, 0.5607], ["Ga", 0.1663, 0.1667, 0.5609], ["Ga", 0.3333, 0.4995, 0.5618], ["Ga", 0.4985, 0.8325, 0.5613], ["Ga", 0.4997, 0.3326, 0.5617], ["Ga", 0.6676, 0.666, 0.5609], ["Ga", 0.8335, 0.0007, 0.5608], ["Ga", 0.6663, 0.1667, 0.5611], ["Ga", 0.8335, 0.4987, 0.5618], ["Ga", 0.9995, 0.833, 0.5618], ["Ga", 0.9994, 0.3321, 0.5617], ["N", 0.0, 0.5, 0.547], ["N", 0.1667, 0.8333, 0.547], ["N", 0.0, 0.0, 0.547], ["N", 0.1667, 0.3333, 0.547], ["N", 0.3333, 0.6667, 0.547], ["N", 0.3333, 0.1667, 0.547], ["N", 0.5, 0.5, 0.547], ["N", 0.6667, 0.8333, 0.547], ["N", 0.5, 0.0, 0.547], ["N", 0.6667, 0.3333, 0.547], ["N", 0.8333, 0.6667, 0.547], ["N", 0.8333, 0.1667, 0.547], ["Ga", 0.0, 0.5, 0.5039], ["Ga", 0.1667, 0.8333, 0.5039], ["Ga", 0.0, 0.0, 0.5039], ["Ga", 0.1667, 0.3333, 0.5039], ["Ga", 0.3333, 0.6667, 0.5039], ["Ga", 0.3333, 0.1667, 0.5039], ["Ga", 0.5, 0.5, 0.5039], ["Ga", 0.6667, 0.8333, 0.5039], ["Ga", 0.5, 0.0, 0.5039], ["Ga", 0.6667, 0.3333, 0.5039], ["Ga", 0.8333, 0.6667, 0.5039], ["Ga", 0.8333, 0.1667, 0.5039], ["N", 0.1667, 0.6667, 0.4897], ["N", 0.3333, 1.0, 0.4897], ["N", 0.1667, 0.1667, 0.4897], ["N", 0.3333, 0.5, 0.4897], ["N", 0.5, 0.8333, 0.4897], ["N", 0.5, 0.3333, 0.4897], ["N", 0.6667, 0.6667, 0.4897], ["N", 0.8333, 1.0, 0.4897], ["N", 0.6667, 0.1667, 0.4897], ["N", 0.8333, 0.5, 0.4897], ["N", 0.0, 0.8333, 0.4897], ["N", 1.0, 0.3333, 0.4897], ["Ga", 0.1667, 0.6667, 0.4466], ["Ga", 0.3333, 1.0, 0.4466], ["Ga", 0.1667, 0.1667, 0.4466], ["Ga", 0.3333, 0.5, 0.4466], ["Ga", 0.5, 0.8333, 0.4466], ["Ga", 0.5, 0.3333, 0.4466], ["Ga", 0.6667, 0.6667, 0.4466], ["Ga", 0.8333, 1.0, 0.4466], ["Ga", 0.6667, 0.1667, 0.4466], ["Ga", 0.8333, 0.5, 0.4466], ["Ga", 0.0, 0.8333, 0.4466], ["Ga", 1.0, 0.3333, 0.4466], ["N", 0.0, 0.5, 0.4325], ["N", 0.1667, 0.8333, 0.4325], ["N", 0.0, 0.0, 0.4325], ["N", 0.1667, 0.3333, 0.4325], ["N", 0.3333, 0.6667, 0.4325], ["N", 0.3333, 0.1667, 0.4325], ["N", 0.5, 0.5, 0.4325], ["N", 0.6667, 0.8333, 0.4325], ["N", 0.5, 0.0, 0.4325], ["N", 0.6667, 0.3333, 0.4325], ["N", 0.8333, 0.6667, 0.4325], ["N", 0.8333, 0.1667, 0.4325], ["Ga", 0.0, 0.5, 0.3894], ["Ga", 0.1667, 0.8333, 0.3894], ["Ga", 0.0, 0.0, 0.3894], ["Ga", 0.1667, 0.3333, 0.3894], ["Ga", 0.3333, 0.6667, 0.3894], ["Ga", 0.3333, 0.1667, 0.3894], ["Ga", 0.5, 0.5, 0.3894], ["Ga", 0.6667, 0.8333, 0.3894], ["Ga", 0.5, 0.0, 0.3894], ["Ga", 0.6667, 0.3333, 0.3894], ["Ga", 0.8333, 0.6667, 0.3894], ["Ga", 0.8333, 0.1667, 0.3894], ["N", 0.1667, 0.6667, 0.3753], ["N", 0.3333, 1.0, 0.3753], ["N", 0.1667, 0.1667, 0.3753], ["N", 0.3333, 0.5, 0.3753], ["N", 0.5, 0.8333, 0.3753], ["N", 0.5, 0.3333, 0.3753], ["N", 0.6667, 0.6667, 0.3753], ["N", 0.8333, 1.0, 0.3753], ["N", 0.6667, 0.1667, 0.3753], ["N", 0.8333, 0.5, 0.3753], ["N", 0.0, 0.8333, 0.3753], ["N", 1.0, 0.3333, 0.3753], ["H", 0.3333, 1.0, 0.3528], ["H", 0.1667, 0.1667, 0.3528], ["H", 0.3333, 0.5, 0.3528], ["H", 0.5, 0.8333, 0.3528], ["H", 0.6667, 0.6667, 0.3528], ["H", 0.6667, 0.1667, 0.3528], ["H", 0.8333, 0.5, 0.3528], ["H", 0.0, 0.8333, 0.3528], ["H", 1.0, 0.3333, 0.3528], ["Ga", 0.011, 0.5022, 0.0024], ["Ga", 0.1641, 0.8308, 0.0019], ["Ga", 0.0072, 0.0022, 0.0004], ["Ga", 0.1672, 0.3337, 0.9998], ["Ga", 0.3375, 0.6729, 0.0002], ["Ga", 0.3389, 0.1742, 0.001], ["Ga", 0.5064, 0.5037, 0.999], ["Ga", 0.6708, 0.8338, 0.0007], ["Ga", 0.5027, 0.0018, 0.0061], ["Ga", 0.669, 0.3335, 0.9966], ["Ga", 0.8329, 0.6709, 0.0019], ["Ga", 0.8384, 0.1716, 0.0011], ["N", 0.1735, 0.6724, 0.0162], ["N", 0.3341, 0.0016, 0.0128], ["N", 0.1714, 0.1696, 0.0147], ["N", 0.3366, 0.5031, 0.012], ["N", 0.5055, 0.8372, 0.0151], ["N", 0.5078, 0.3376, 0.0137], ["N", 0.6666, 0.6683, 0.016], ["N", 0.8385, 0.0027, 0.0128], ["N", 0.6686, 0.1694, 0.0141], ["N", 0.8368, 0.5003, 0.0115], ["N", 0.0025, 0.8356, 0.0157], ["N", 0.0043, 0.3337, 0.0163], ["Ga", 0.1677, 0.6673, 0.0583], ["Ga", 0.3321, 0.0002, 0.0578], ["Ga", 0.1669, 0.1673, 0.0575], ["Ga", 0.3338, 0.5, 0.0564], ["Ga", 0.5007, 0.8323, 0.0583], ["Ga", 0.5019, 0.3348, 0.0569], ["Ga", 0.6662, 0.6665, 0.058], ["Ga", 0.8342, 0.0002, 0.0569], ["Ga", 0.6684, 0.1689, 0.0578], ["Ga", 0.8334, 0.4996, 0.0565], ["Ga", 1.0, 0.8337, 0.0581], ["Ga", 0.0013, 0.3334, 0.0582], ["N", 0.0, 0.5, 0.0713], ["N", 0.1667, 0.8333, 0.0713], ["N", 0.0, 0.0, 0.0713], ["N", 0.1667, 0.3333, 0.0713], ["N", 0.3333, 0.6667, 0.0713], ["N", 0.3333, 0.1667, 0.0713], ["N", 0.5, 0.5, 0.0713], ["N", 0.6667, 0.8333, 0.0713], ["N", 0.5, 0.0, 0.0713], ["N", 0.6667, 0.3333, 0.0713], ["N", 0.8333, 0.6667, 0.0713], ["N", 0.8333, 0.1667, 0.0713], ["Ga", 0.0, 0.5, 0.1145], ["Ga", 0.1667, 0.8333, 0.1145], ["Ga", 0.0, 0.0, 0.1145], ["Ga", 0.1667, 0.3333, 0.1145], ["Ga", 0.3333, 0.6667, 0.1145], ["Ga", 0.3333, 0.1667, 0.1145], ["Ga", 0.5, 0.5, 0.1145], ["Ga", 0.6667, 0.8333, 0.1145], ["Ga", 0.5, 0.0, 0.1145], ["Ga", 0.6667, 0.3333, 0.1145], ["Ga", 0.8333, 0.6667, 0.1145], ["Ga", 0.8333, 0.1667, 0.1145], ["N", 0.1667, 0.6667, 0.1286], ["N", 0.3333, 1.0, 0.1286], ["N", 0.1667, 0.1667, 0.1286], ["N", 0.3333, 0.5, 0.1286], ["N", 0.5, 0.8333, 0.1286], ["N", 0.5, 0.3333, 0.1286], ["N", 0.6667, 0.6667, 0.1286], ["N", 0.8333, 1.0, 0.1286], ["N", 0.6667, 0.1667, 0.1286], ["N", 0.8333, 0.5, 0.1286], ["N", 0.0, 0.8333, 0.1286], ["N", 1.0, 0.3333, 0.1286], ["Ga", 0.1667, 0.6667, 0.1717], ["Ga", 0.3333, 1.0, 0.1717], ["Ga", 0.1667, 0.1667, 0.1717], ["Ga", 0.3333, 0.5, 0.1717], ["Ga", 0.5, 0.8333, 0.1717], ["Ga", 0.5, 0.3333, 0.1717], ["Ga", 0.6667, 0.6667, 0.1717], ["Ga", 0.8333, 1.0, 0.1717], ["Ga", 0.6667, 0.1667, 0.1717], ["Ga", 0.8333, 0.5, 0.1717], ["Ga", 0.0, 0.8333, 0.1717], ["Ga", 1.0, 0.3333, 0.1717], ["N", 0.0, 0.5, 0.1858], ["N", 0.1667, 0.8333, 0.1858], ["N", 0.0, 0.0, 0.1858], ["N", 0.1667, 0.3333, 0.1858], ["N", 0.3333, 0.6667, 0.1858], ["N", 0.3333, 0.1667, 0.1858], ["N", 0.5, 0.5, 0.1858], ["N", 0.6667, 0.8333, 0.1858], ["N", 0.5, 0.0, 0.1858], ["N", 0.6667, 0.3333, 0.1858], ["N", 0.8333, 0.6667, 0.1858], ["N", 0.8333, 0.1667, 0.1858], ["Ga", 0.0, 0.5, 0.2289], ["Ga", 0.1667, 0.8333, 0.2289], ["Ga", 0.0, 0.0, 0.2289], ["Ga", 0.1667, 0.3333, 0.2289], ["Ga", 0.3333, 0.6667, 0.2289], ["Ga", 0.3333, 0.1667, 0.2289], ["Ga", 0.5, 0.5, 0.2289], ["Ga", 0.6667, 0.8333, 0.2289], ["Ga", 0.5, 0.0, 0.2289], ["Ga", 0.6667, 0.3333, 0.2289], ["Ga", 0.8333, 0.6667, 0.2289], ["Ga", 0.8333, 0.1667, 0.2289], ["N", 0.1667, 0.6667, 0.243], ["N", 0.3333, 1.0, 0.243], ["N", 0.1667, 0.1667, 0.243], ["N", 0.3333, 0.5, 0.243], ["N", 0.5, 0.8333, 0.243], ["N", 0.5, 0.3333, 0.243], ["N", 0.6667, 0.6667, 0.243], ["N", 0.8333, 1.0, 0.243], ["N", 0.6667, 0.1667, 0.243], ["N", 0.8333, 0.5, 0.243], ["N", 0.0, 0.8333, 0.243], ["N", 1.0, 0.3333, 0.243], ["H", 0.3333, 1.0, 0.2655], ["H", 0.1667, 0.1667, 0.2655], ["H", 0.3333, 0.5, 0.2655], ["H", 0.5, 0.8333, 0.2655], ["H", 0.6667, 0.6667, 0.2655], ["H", 0.6667, 0.1667, 0.2655], ["H", 0.8333, 0.5, 0.2655], ["H", 0.0, 0.8333, 0.2655], ["H", 1.0, 0.3333, 0.2655], ["O", 0.8765, 0.1805, 0.7435], ["O", 0.8251, 0.7499, 0.7827], ["O", 0.5619, 0.5368, 0.6591], ["O", 0.1193, 0.7831, 0.9616], ["O", 0.3468, 0.568, 0.7537], ["O", 0.8323, 0.7283, 0.9638], ["O", 0.6475, 0.5728, 0.8178], ["O", 0.3093, 0.1073, 0.8563], ["O", 0.1325, 0.7958, 0.8565], ["O", 0.6688, 0.8311, 0.657], ["O", 0.2333, 0.7571, 0.7517], ["Al", 0.3319, 0.6108, 0.8192], ["Al", 0.313, 0.9131, 0.7715], ["O", 0.0176, 0.5336, 0.7562], ["O", 0.6953, 0.8837, 0.7605], ["Be", 0.8776, 0.6892, 0.7583], ["O", 0.2874, 0.8897, 0.8114], ["Al", 0.8191, 0.3256, 0.8654], ["Be", 0.9426, 0.094, 0.7285], ["Be", 0.4437, 0.5753, 0.7792], ["O", 0.0912, 0.51, 0.966], ["O", 0.9786, 0.6493, 0.8096], ["O", 0.6542, 0.1124, 0.7124], ["Be", 0.4863, 0.2305, 0.9427], ["Be", 0.8021, 0.7451, 0.8956], ["Al", 0.9956, 0.8269, 0.946], ["O", 0.3545, 0.7425, 0.9611], ["Al", 0.211, 0.362, 0.7334], ["Be", 0.7889, 0.2254, 0.7253], ["Be", 0.6942, 0.8551, 0.7262], ["O", 0.5619, 0.2518, 0.7493], ["O", 0.1286, 0.4648, 0.7159], ["Al", 0.1829, 0.1705, 0.9441], ["Al", 0.9813, 0.6946, 0.8773], ["O", 0.6585, 0.649, 0.9145], ["O", 0.7646, 0.863, 0.8866], ["Be", 0.0231, 0.3491, 0.9508], ["Be", 0.6909, 0.3962, 0.7361], ["O", 0.4917, 0.7281, 0.8007], ["O", 0.4583, 0.2737, 0.8052], ["Be", 0.9313, 0.7646, 0.8089], ["Al", 0.1968, 0.5787, 0.7598], ["O", 0.9776, 0.0339, 0.6582], ["O", 0.8165, 0.3756, 0.7223], ["O", 0.0937, 0.2007, 0.7132], ["O", 0.5617, 0.562, 0.7642], ["O", 0.4098, 0.9324, 0.878], ["Be", 0.6052, 0.6949, 0.8288], ["O", 0.2452, 0.2968, 0.8635], ["Be", 0.7449, 0.0197, 0.8239], ["O", 0.4809, 0.3684, 0.8584], ["Al", 0.9039, 0.4938, 0.7856], ["O", 0.0572, 0.0014, 0.9602], ["O", 0.3622, 0.6332, 0.6617], ["Be", 0.0856, 0.7036, 0.738], ["Al", 0.0746, 0.4781, 0.8915], ["Al", 0.1802, 0.6723, 0.9465], ["Be", 0.6047, 0.7438, 0.8887], ["O", 0.6461, 0.3161, 0.662], ["Be", 0.6817, 0.6908, 0.9495], ["Al", 0.4086, 0.2266, 0.7667], ["O", 0.4827, 0.9733, 0.7592], ["O", 0.9821, 0.9153, 0.8201], ["Al", 0.5298, 0.0702, 0.9015], ["O", 0.5864, 0.7107, 0.7111], ["Al", 0.2196, 0.4786, 0.6813], ["Al", 0.1571, 0.7114, 0.8229], ["O", 0.8488, 0.6176, 0.661], ["O", 0.7848, 0.1485, 0.8462], ["Be", 0.981, 0.4811, 0.7216], ["Al", 0.3647, 0.2356, 0.8879], ["Al", 0.6772, 0.4828, 0.6765], ["O", 0.1534, 0.0055, 0.7021], ["Be", 0.7278, 0.2073, 0.8166], ["O", 0.1751, 0.6714, 0.9084], ["O", 0.6412, 0.8102, 0.9605], ["O", 0.7056, 0.3273, 0.8368], ["Al", 0.8514, 0.9248, 0.7809], ["Al", 0.7777, 0.2647, 0.9334], ["Be", 0.5266, 0.1005, 0.7323], ["Al", 0.3805, 0.471, 0.8754], ["O", 0.4569, 0.0109, 0.6561], ["O", 0.4285, 0.0851, 0.7044], ["Al", 0.5212, 0.8411, 0.9407], ["Be", 0.2362, 0.3289, 0.7874], ["O", 0.3456, 0.4641, 0.8085], ["Al", 0.5858, 0.1384, 0.6797], ["Al", 0.1388, 0.1468, 0.6795], ["Be", 0.9323, 0.1888, 0.8558], ["Al", 0.2897, 0.0018, 0.6789], ["O", 0.1802, 0.1936, 0.8087], ["O", 0.5626, 0.0147, 0.9363], ["O", 0.8596, 0.3213, 0.7963], ["O", 0.3481, 0.2008, 0.9603], ["Al", 0.5351, 0.675, 0.6738], ["Be", 0.5338, 0.5101, 0.9266], ["Al", 0.3336, 0.7198, 0.885], ["Be", 0.6843, 0.5903, 0.7838], ["O", 0.5553, 0.5337, 0.9604], ["Al", 0.5066, 0.536, 0.7271], ["O", 0.9928, 0.3359, 0.8662], ["Be", 0.0365, 0.0793, 0.8181], ["O", 0.6449, 0.2948, 0.9554], ["O", 0.5132, 0.6409, 0.86], ["Al", 0.5683, 0.9036, 0.78], ["O", 0.489, 0.7655, 0.906], ["O", 0.3501, 0.4518, 0.7047], ["O", 0.7677, 0.1215, 0.6585], ["O", 0.1206, 0.3516, 0.7707], ["O", 0.1636, 0.8289, 0.6601], ["O", 0.1885, 0.5985, 0.7996], ["O", 0.3146, 0.3106, 0.7575], ["O", 0.2703, 0.0424, 0.762], ["O", 0.1329, 0.2896, 0.9595], ["Al", 0.299, 0.9471, 0.8501], ["Al", 0.8076, 0.9943, 0.6716], ["Be", 0.1223, 0.1666, 0.8773], ["O", 0.7777, 0.5236, 0.7667], ["O", 0.1693, 0.3216, 0.6602], ["O", 0.6336, 0.4792, 0.7139], ["O", 0.9052, 0.0898, 0.8019], ["O", 0.9555, 0.7703, 0.9105], ["O", 0.9345, 0.5157, 0.8773], ["O", 0.0257, 0.6324, 0.7085], ["O", 0.9892, 0.0842, 0.8579], ["O", 0.4527, 0.1728, 0.9112], ["Al", 0.9432, 0.2393, 0.7779], ["O", 0.6435, 0.0441, 0.805], ["Al", 0.1117, 0.9784, 0.7396], ["O", 0.18, 0.1421, 0.9066], ["O", 0.7257, 0.8643, 0.8277], ["Al", 0.5967, 0.4007, 0.8289], ["O", 0.9634, 0.374, 0.9217], ["O", 0.8185, 0.9685, 0.7088], ["Al", 0.8623, 0.8881, 0.8528], ["O", 0.284, 0.689, 0.8474], ["O", 0.8502, 0.7226, 0.8623], ["O", 0.2768, 0.1353, 0.6578], ["O", 0.8607, 0.2299, 0.9632], ["Al", 0.0279, 0.6581, 0.6719], ["O", 0.2587, 0.5232, 0.8887], ["O", 0.4149, 0.4004, 0.9092], ["O", 0.0209, 0.7937, 0.7477], ["O", 0.0636, 0.5276, 0.6581], ["O", 0.9848, 0.0135, 0.7543], ["Al", 0.3251, 0.251, 0.8318], ["O", 0.7077, 0.2208, 0.897]]}, "structure_after_r2scan": {"lattice_angstrom": [[9.567, 5.524, 0.0], [-9.567, 5.524, 0.0], [0.0, 0.0, 45.377]], "sites_fractional": [["Ga", 0.0043, 0.4976, 0.6189], ["Ga", 0.1678, 0.8348, 0.6182], ["Ga", 0.996, 0.003, 0.6181], ["Ga", 0.1634, 0.3289, 0.6191], ["Ga", 0.3315, 0.663, 0.6199], ["Ga", 0.3245, 0.1635, 0.6181], ["Ga", 0.5019, 0.5002, 0.6184], ["Ga", 0.6647, 0.8324, 0.6154], ["Ga", 0.4926, 0.9992, 0.6175], ["Ga", 0.6618, 0.3278, 0.6195], ["Ga", 0.8333, 0.6615, 0.6197], ["Ga", 0.8236, 0.1641, 0.6187], ["N", 0.1695, 0.6683, 0.6041], ["N", 0.3267, 0.9999, 0.6028], ["N", 0.1614, 0.1656, 0.603], ["N", 0.3331, 0.4976, 0.6048], ["N", 0.4949, 0.8312, 0.6046], ["N", 0.4963, 0.331, 0.6053], ["N", 0.6698, 0.6656, 0.6038], ["N", 0.8293, 0.0, 0.6031], ["N", 0.6601, 0.1657, 0.6035], ["N", 0.8323, 0.4945, 0.6052], ["N", 0.9965, 0.8324, 0.6059], ["N", 0.9959, 0.3286, 0.6049], ["Ga", 0.1677, 0.6673, 0.5614], ["Ga", 0.3321, 0.0, 0.5607], ["Ga", 0.1661, 0.1669, 0.5609], ["Ga", 0.3332, 0.4996, 0.5617], ["Ga", 0.4983, 0.8329, 0.5613], ["Ga", 0.4995, 0.3328, 0.5618], ["Ga", 0.6677, 0.6663, 0.561], ["Ga", 0.8334, 0.0008, 0.5608], ["Ga", 0.6661, 0.167, 0.5611], ["Ga", 0.8332, 0.4989, 0.5619], ["Ga", 0.9993, 0.8332, 0.562], ["Ga", 0.9994, 0.3325, 0.5618], ["N", 0.0, 0.5, 0.547], ["N", 0.1667, 0.8333, 0.547], ["N", 0.0, 0.0, 0.547], ["N", 0.1667, 0.3333, 0.547], ["N", 0.3333, 0.6667, 0.547], ["N", 0.3333, 0.1667, 0.547], ["N", 0.5, 0.5, 0.547], ["N", 0.6667, 0.8333, 0.547], ["N", 0.5, 0.0, 0.547], ["N", 0.6667, 0.3333, 0.547], ["N", 0.8333, 0.6667, 0.547], ["N", 0.8333, 0.1667, 0.547], ["Ga", 0.0, 0.5, 0.5039], ["Ga", 0.1667, 0.8333, 0.5039], ["Ga", 0.0, 0.0, 0.5039], ["Ga", 0.1667, 0.3333, 0.5039], ["Ga", 0.3333, 0.6667, 0.5039], ["Ga", 0.3333, 0.1667, 0.5039], ["Ga", 0.5, 0.5, 0.5039], ["Ga", 0.6667, 0.8333, 0.5039], ["Ga", 0.5, 0.0, 0.5039], ["Ga", 0.6667, 0.3333, 0.5039], ["Ga", 0.8333, 0.6667, 0.5039], ["Ga", 0.8333, 0.1667, 0.5039], ["N", 0.1667, 0.6667, 0.4897], ["N", 0.3333, 1.0, 0.4897], ["N", 0.1667, 0.1667, 0.4897], ["N", 0.3333, 0.5, 0.4897], ["N", 0.5, 0.8333, 0.4897], ["N", 0.5, 0.3333, 0.4897], ["N", 0.6667, 0.6667, 0.4897], ["N", 0.8333, 1.0, 0.4897], ["N", 0.6667, 0.1667, 0.4897], ["N", 0.8333, 0.5, 0.4897], ["N", 0.0, 0.8333, 0.4897], ["N", 1.0, 0.3333, 0.4897], ["Ga", 0.1667, 0.6667, 0.4466], ["Ga", 0.3333, 1.0, 0.4466], ["Ga", 0.1667, 0.1667, 0.4466], ["Ga", 0.3333, 0.5, 0.4466], ["Ga", 0.5, 0.8333, 0.4466], ["Ga", 0.5, 0.3333, 0.4466], ["Ga", 0.6667, 0.6667, 0.4466], ["Ga", 0.8333, 1.0, 0.4466], ["Ga", 0.6667, 0.1667, 0.4466], ["Ga", 0.8333, 0.5, 0.4466], ["Ga", 0.0, 0.8333, 0.4466], ["Ga", 1.0, 0.3333, 0.4466], ["N", 0.0, 0.5, 0.4325], ["N", 0.1667, 0.8333, 0.4325], ["N", 0.0, 0.0, 0.4325], ["N", 0.1667, 0.3333, 0.4325], ["N", 0.3333, 0.6667, 0.4325], ["N", 0.3333, 0.1667, 0.4325], ["N", 0.5, 0.5, 0.4325], ["N", 0.6667, 0.8333, 0.4325], ["N", 0.5, 0.0, 0.4325], ["N", 0.6667, 0.3333, 0.4325], ["N", 0.8333, 0.6667, 0.4325], ["N", 0.8333, 0.1667, 0.4325], ["Ga", 0.0, 0.5, 0.3894], ["Ga", 0.1667, 0.8333, 0.3894], ["Ga", 0.0, 0.0, 0.3894], ["Ga", 0.1667, 0.3333, 0.3894], ["Ga", 0.3333, 0.6667, 0.3894], ["Ga", 0.3333, 0.1667, 0.3894], ["Ga", 0.5, 0.5, 0.3894], ["Ga", 0.6667, 0.8333, 0.3894], ["Ga", 0.5, 0.0, 0.3894], ["Ga", 0.6667, 0.3333, 0.3894], ["Ga", 0.8333, 0.6667, 0.3894], ["Ga", 0.8333, 0.1667, 0.3894], ["N", 0.1667, 0.6667, 0.3753], ["N", 0.3333, 1.0, 0.3753], ["N", 0.1667, 0.1667, 0.3753], ["N", 0.3333, 0.5, 0.3753], ["N", 0.5, 0.8333, 0.3753], ["N", 0.5, 0.3333, 0.3753], ["N", 0.6667, 0.6667, 0.3753], ["N", 0.8333, 1.0, 0.3753], ["N", 0.6667, 0.1667, 0.3753], ["N", 0.8333, 0.5, 0.3753], ["N", 0.0, 0.8333, 0.3753], ["N", 1.0, 0.3333, 0.3753], ["H", 0.3333, 1.0, 0.3528], ["H", 0.1667, 0.1667, 0.3528], ["H", 0.3333, 0.5, 0.3528], ["H", 0.5, 0.8333, 0.3528], ["H", 0.6667, 0.6667, 0.3528], ["H", 0.6667, 0.1667, 0.3528], ["H", 0.8333, 0.5, 0.3528], ["H", 0.0, 0.8333, 0.3528], ["H", 1.0, 0.3333, 0.3528], ["Ga", 0.0086, 0.5008, 0.0031], ["Ga", 0.1648, 0.8308, 0.001], ["Ga", 0.0058, 0.0004, 0.0004], ["Ga", 0.165, 0.3318, 1.0], ["Ga", 0.3355, 0.6701, 0.0013], ["Ga", 0.3375, 0.1725, 0.0014], ["Ga", 0.5041, 0.5009, 0.9988], ["Ga", 0.6687, 0.832, 0.0007], ["Ga", 0.5047, 0.0026, 0.9963], ["Ga", 0.6697, 0.3338, 0.9978], ["Ga", 0.8326, 0.6703, 0.0019], ["Ga", 0.8364, 0.1711, 0.0006], ["N", 0.1718, 0.6715, 0.0162], ["N", 0.3369, 0.0008, 0.0113], ["N", 0.1694, 0.1679, 0.0148], ["N", 0.3351, 0.5003, 0.0124], ["N", 0.5043, 0.8398, 0.0137], ["N", 0.507, 0.3367, 0.0141], ["N", 0.6654, 0.6662, 0.0158], ["N", 0.8375, 0.0019, 0.0125], ["N", 0.6652, 0.1658, 0.013], ["N", 0.8365, 0.5008, 0.0123], ["N", 0.0026, 0.8348, 0.0155], ["N", 0.0027, 0.3321, 0.0164], ["Ga", 0.1677, 0.6677, 0.0583], ["Ga", 0.3346, 0.9998, 0.0564], ["Ga", 0.1667, 0.167, 0.0575], ["Ga", 0.3336, 0.4996, 0.0566], ["Ga", 0.5008, 0.8352, 0.0569], ["Ga", 0.5018, 0.3347, 0.0569], ["Ga", 0.6659, 0.6665, 0.0578], ["Ga", 0.834, 0.0003, 0.0567], ["Ga", 0.6656, 0.1662, 0.0565], ["Ga", 0.8329, 0.4995, 0.0567], ["Ga", 0.0004, 0.8338, 0.0579], ["Ga", 0.0006, 0.3327, 0.0582], ["N", 0.0, 0.5, 0.0713], ["N", 0.1667, 0.8333, 0.0713], ["N", 0.0, 0.0, 0.0713], ["N", 0.1667, 0.3333, 0.0713], ["N", 0.3333, 0.6667, 0.0713], ["N", 0.3333, 0.1667, 0.0713], ["N", 0.5, 0.5, 0.0713], ["N", 0.6667, 0.8333, 0.0713], ["N", 0.5, 0.0, 0.0713], ["N", 0.6667, 0.3333, 0.0713], ["N", 0.8333, 0.6667, 0.0713], ["N", 0.8333, 0.1667, 0.0713], ["Ga", 0.0, 0.5, 0.1145], ["Ga", 0.1667, 0.8333, 0.1145], ["Ga", 0.0, 0.0, 0.1145], ["Ga", 0.1667, 0.3333, 0.1145], ["Ga", 0.3333, 0.6667, 0.1145], ["Ga", 0.3333, 0.1667, 0.1145], ["Ga", 0.5, 0.5, 0.1145], ["Ga", 0.6667, 0.8333, 0.1145], ["Ga", 0.5, 0.0, 0.1145], ["Ga", 0.6667, 0.3333, 0.1145], ["Ga", 0.8333, 0.6667, 0.1145], ["Ga", 0.8333, 0.1667, 0.1145], ["N", 0.1667, 0.6667, 0.1286], ["N", 0.3333, 1.0, 0.1286], ["N", 0.1667, 0.1667, 0.1286], ["N", 0.3333, 0.5, 0.1286], ["N", 0.5, 0.8333, 0.1286], ["N", 0.5, 0.3333, 0.1286], ["N", 0.6667, 0.6667, 0.1286], ["N", 0.8333, 1.0, 0.1286], ["N", 0.6667, 0.1667, 0.1286], ["N", 0.8333, 0.5, 0.1286], ["N", 0.0, 0.8333, 0.1286], ["N", 1.0, 0.3333, 0.1286], ["Ga", 0.1667, 0.6667, 0.1717], ["Ga", 0.3333, 1.0, 0.1717], ["Ga", 0.1667, 0.1667, 0.1717], ["Ga", 0.3333, 0.5, 0.1717], ["Ga", 0.5, 0.8333, 0.1717], ["Ga", 0.5, 0.3333, 0.1717], ["Ga", 0.6667, 0.6667, 0.1717], ["Ga", 0.8333, 1.0, 0.1717], ["Ga", 0.6667, 0.1667, 0.1717], ["Ga", 0.8333, 0.5, 0.1717], ["Ga", 0.0, 0.8333, 0.1717], ["Ga", 1.0, 0.3333, 0.1717], ["N", 0.0, 0.5, 0.1858], ["N", 0.1667, 0.8333, 0.1858], ["N", 0.0, 0.0, 0.1858], ["N", 0.1667, 0.3333, 0.1858], ["N", 0.3333, 0.6667, 0.1858], ["N", 0.3333, 0.1667, 0.1858], ["N", 0.5, 0.5, 0.1858], ["N", 0.6667, 0.8333, 0.1858], ["N", 0.5, 0.0, 0.1858], ["N", 0.6667, 0.3333, 0.1858], ["N", 0.8333, 0.6667, 0.1858], ["N", 0.8333, 0.1667, 0.1858], ["Ga", 0.0, 0.5, 0.2289], ["Ga", 0.1667, 0.8333, 0.2289], ["Ga", 0.0, 0.0, 0.2289], ["Ga", 0.1667, 0.3333, 0.2289], ["Ga", 0.3333, 0.6667, 0.2289], ["Ga", 0.3333, 0.1667, 0.2289], ["Ga", 0.5, 0.5, 0.2289], ["Ga", 0.6667, 0.8333, 0.2289], ["Ga", 0.5, 0.0, 0.2289], ["Ga", 0.6667, 0.3333, 0.2289], ["Ga", 0.8333, 0.6667, 0.2289], ["Ga", 0.8333, 0.1667, 0.2289], ["N", 0.1667, 0.6667, 0.243], ["N", 0.3333, 1.0, 0.243], ["N", 0.1667, 0.1667, 0.243], ["N", 0.3333, 0.5, 0.243], ["N", 0.5, 0.8333, 0.243], ["N", 0.5, 0.3333, 0.243], ["N", 0.6667, 0.6667, 0.243], ["N", 0.8333, 1.0, 0.243], ["N", 0.6667, 0.1667, 0.243], ["N", 0.8333, 0.5, 0.243], ["N", 0.0, 0.8333, 0.243], ["N", 1.0, 0.3333, 0.243], ["H", 0.3333, 1.0, 0.2655], ["H", 0.1667, 0.1667, 0.2655], ["H", 0.3333, 0.5, 0.2655], ["H", 0.5, 0.8333, 0.2655], ["H", 0.6667, 0.6667, 0.2655], ["H", 0.6667, 0.1667, 0.2655], ["H", 0.8333, 0.5, 0.2655], ["H", 0.0, 0.8333, 0.2655], ["H", 1.0, 0.3333, 0.2655], ["O", 0.876, 0.1933, 0.7432], ["O", 0.8109, 0.7627, 0.7826], ["O", 0.5589, 0.5409, 0.6585], ["O", 0.1176, 0.7802, 0.9607], ["O", 0.3233, 0.569, 0.7529], ["O", 0.8303, 0.721, 0.9633], ["O", 0.647, 0.567, 0.8183], ["O", 0.3137, 0.094, 0.8581], ["O", 0.1231, 0.7798, 0.8573], ["O", 0.6648, 0.8324, 0.6566], ["O", 0.2189, 0.7587, 0.7579], ["Al", 0.3393, 0.6461, 0.8221], ["Al", 0.3026, 0.9258, 0.7728], ["O", 0.0093, 0.534, 0.7578], ["O", 0.6817, 0.8995, 0.7583], ["Be", 0.8665, 0.6989, 0.759], ["O", 0.2689, 0.9015, 0.8118], ["Al", 0.8029, 0.3143, 0.867], ["Be", 0.9406, 0.1058, 0.7277], ["Be", 0.4316, 0.5996, 0.7785], ["O", 0.0754, 0.5021, 0.9659], ["O", 0.956, 0.656, 0.8079], ["O", 0.6478, 0.124, 0.7126], ["Be", 0.4914, 0.2585, 0.9448], ["Be", 0.7976, 0.7471, 0.8964], ["Al", 0.9932, 0.8242, 0.9455], ["O", 0.341, 0.7175, 0.9614], ["Al", 0.2065, 0.3782, 0.7344], ["Be", 0.7843, 0.2359, 0.7252], ["Be", 0.6841, 0.8664, 0.7246], ["O", 0.5501, 0.2641, 0.7482], ["O", 0.1093, 0.4536, 0.7135], ["Al", 0.1799, 0.1687, 0.9449], ["Al", 0.9645, 0.6871, 0.8765], ["O", 0.6555, 0.6456, 0.9151], ["O", 0.7593, 0.8632, 0.8888], ["Be", 0.0204, 0.3458, 0.9509], ["Be", 0.6836, 0.4068, 0.7357], ["O", 0.4601, 0.7498, 0.7944], ["O", 0.4487, 0.2685, 0.8051], ["Be", 0.9111, 0.7727, 0.8092], ["Al", 0.1836, 0.5795, 0.7677], ["O", 0.9743, 0.0374, 0.6576], ["O", 0.8115, 0.3867, 0.7222], ["O", 0.0957, 0.2071, 0.7138], ["O", 0.5516, 0.5814, 0.7646], ["O", 0.3952, 0.9332, 0.8888], ["Be", 0.6278, 0.6809, 0.8365], ["O", 0.2366, 0.2807, 0.8639], ["Be", 0.6963, 0.9939, 0.8293], ["O", 0.4706, 0.3617, 0.858], ["Al", 0.8837, 0.4935, 0.785], ["O", 0.0545, 0.9981, 0.9602], ["O", 0.3561, 0.634, 0.6606], ["Be", 0.0781, 0.7045, 0.7404], ["Al", 0.0694, 0.4771, 0.8886], ["Al", 0.1706, 0.6613, 0.9466], ["Be", 0.6021, 0.7401, 0.8914], ["O", 0.641, 0.3214, 0.6618], ["Be", 0.6781, 0.6825, 0.9499], ["Al", 0.3966, 0.2345, 0.7663], ["O", 0.47, 0.9912, 0.7582], ["O", 0.9784, 0.9224, 0.8221], ["Al", 0.5172, 0.0724, 0.9099], ["O", 0.5792, 0.7195, 0.7106], ["Al", 0.2114, 0.4792, 0.681], ["Al", 0.1317, 0.7275, 0.82], ["O", 0.8469, 0.6204, 0.661], ["O", 0.7657, 0.1347, 0.8482], ["Be", 0.9811, 0.4849, 0.7217], ["Al", 0.3569, 0.2328, 0.8885], ["Al", 0.6743, 0.489, 0.6766], ["O", 0.1421, 0.0036, 0.701], ["Be", 0.7166, 0.2023, 0.8173], ["O", 0.1738, 0.6569, 0.9087], ["O", 0.6379, 0.8027, 0.9607], ["O", 0.6911, 0.3168, 0.8386], ["Al", 0.8349, 0.9359, 0.7774], ["Al", 0.7892, 0.2856, 0.9343], ["Be", 0.5167, 0.1131, 0.7321], ["Al", 0.3723, 0.4645, 0.8713], ["O", 0.4551, 0.0173, 0.6556], ["O", 0.4193, 0.0909, 0.7037], ["Al", 0.5073, 0.8255, 0.9437], ["Be", 0.2381, 0.3497, 0.7901], ["O", 0.3448, 0.4947, 0.81], ["Al", 0.576, 0.1448, 0.68], ["Al", 0.1345, 0.1512, 0.6796], ["Be", 0.9174, 0.1811, 0.8565], ["Al", 0.2806, 0.0035, 0.6788], ["O", 0.1797, 0.202, 0.809], ["O", 0.5265, 0.9957, 0.9484], ["O", 0.8412, 0.3203, 0.7961], ["O", 0.3471, 0.2112, 0.9614], ["Al", 0.5276, 0.6763, 0.6736], ["Be", 0.5219, 0.5106, 0.9256], ["Al", 0.3354, 0.726, 0.8862], ["Be", 0.6709, 0.5975, 0.7837], ["O", 0.5479, 0.5246, 0.9597], ["Al", 0.5018, 0.5454, 0.7273], ["O", 0.9767, 0.3317, 0.8647], ["Be", 0.0327, 0.0802, 0.8128], ["O", 0.6504, 0.3076, 0.9561], ["O", 0.5221, 0.6364, 0.8629], ["Al", 0.5532, 0.9171, 0.7777], ["O", 0.4846, 0.7616, 0.9082], ["O", 0.3466, 0.4628, 0.7046], ["O", 0.7668, 0.1249, 0.6574], ["O", 0.114, 0.3665, 0.7735], ["O", 0.161, 0.8304, 0.6597], ["O", 0.1722, 0.6033, 0.8074], ["O", 0.3106, 0.3275, 0.7589], ["O", 0.2578, 0.0512, 0.7609], ["O", 0.1292, 0.2882, 0.9595], ["Al", 0.3058, 0.9278, 0.8532], ["Al", 0.804, 0.9978, 0.6707], ["Be", 0.1113, 0.161, 0.8794], ["O", 0.765, 0.5324, 0.7658], ["O", 0.167, 0.3236, 0.6596], ["O", 0.6288, 0.4909, 0.7136], ["O", 0.9052, 0.0946, 0.7999], ["O", 0.9506, 0.7689, 0.9098], ["O", 0.9182, 0.5091, 0.8784], ["O", 0.0332, 0.6412, 0.7095], ["O", 0.9746, 0.0831, 0.8627], ["O", 0.4567, 0.1911, 0.9141], ["Al", 0.936, 0.2468, 0.7785], ["O", 0.6276, 0.0417, 0.8061], ["Al", 0.1004, 0.9801, 0.7385], ["O", 0.1768, 0.1363, 0.9078], ["O", 0.7092, 0.856, 0.8309], ["Al", 0.586, 0.3918, 0.8289], ["O", 0.9681, 0.3738, 0.9206], ["O", 0.8128, 0.9788, 0.708], ["Al", 0.8588, 0.899, 0.8544], ["O", 0.347, 0.7704, 0.8485], ["O", 0.8381, 0.724, 0.8619], ["O", 0.2698, 0.136, 0.6571], ["O", 0.8584, 0.2295, 0.9625], ["Al", 0.026, 0.6608, 0.6729], ["O", 0.2524, 0.5325, 0.8771], ["O", 0.4008, 0.4057, 0.9078], ["O", 0.01, 0.7962, 0.7477], ["O", 0.0586, 0.5307, 0.6577], ["O", 0.9735, 0.0147, 0.7524], ["Al", 0.3131, 0.2228, 0.8328], ["O", 0.6983, 0.2076, 0.9014]]}, "definitions": "The barrier for holes is the channel's valence edge less the insulator's, and that for electrons is the insulator's conduction edge less the channel's. By our own rule, the glass's valence edge passes over one filled level for every 20 anions, which in oxides usually puts it 0.2 to 0.7 eV under the highest, and with nitrogen can put it further. Its conduction edge passes over up to as many empty levels that are spread over fewer than ten atoms.", "run_times": ["r²SCAN and HSE06 on the channel's crystal (4 atoms): 11 s on 16 vCPUs (Intel Xeon).", "melt, quench and vibrations of the glass with PET-MAD, 6 runs (131 atoms): 3,506 to 3,653 s each on 4 vCPUs (AMD EPYC).", "r²SCAN relaxation of the glass in the DFT code, 6 runs (131 atoms): 141 to 347 s each on 16 vCPUs (AMD EPYC, Intel Xeon).", "levels of the glass in the DFT code, once with HSE06 and twice with dielectric-dependent PBE0, 6 runs (131 atoms): 194 to 247 s each on 16 vCPUs (AMD EPYC, Intel Xeon).", "melt and quench of the insulator on the channel with PET-MAD, 10 runs (315 atoms): 1,652 to 4,198 s each on 16 vCPUs (AMD EPYC).", "r²SCAN relaxation of the stack in the DFT code, 10 runs (405 atoms): 335 to 1,091 s each on 16 vCPUs (AMD EPYC, Intel Xeon)."]}